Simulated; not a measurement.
{"formula": "Fe3B", "space_group": "Pnma", "property": "plasma frequency and Fermi velocity", "method": {"name": "r²SCAN", "program": "The DFT code and BoltzTraP2 26.3.1", "known_error": "In our tests on 28 metals, its plasma frequencies missed the measured ones by 13% in the median and were mostly too high, most of all in the magnets Fe and FeSn, at 1.7 and 2.6 times the measured."}, "notes": ["BoltzTraP2 interpolated the bands from 1480 irreducible k-points. The sums over the Fermi surface are at 300 K, without spin–orbit coupling. The plasma frequency is Drude's, unscreened. All electrons are taken to have one mean free path λ, which isn't calculated. Correlations that make electrons heavier are left out.", "These are the figures of the magnetic order that is given, and can change much with that order.", "The remaining notes are on the crystal's structure and ground state.", "r²SCAN puts the magnetic metals Cr, Fe and Co too low in energy beside many of their compounds, so one that has been made can seem unstable, most of all where that element is among its competing phases.", "r²SCAN can give a metal moments that are too large, or that the real one lacks, and can choose the wrong order."], "caution": "Some of these results are doubtful; see the notes after them.", "values": {"plasma_frequency_eV": 3.02, "rms_fermi_velocity_1e5_m_per_s": 2.82, "resistivity_times_mean_free_path_1e-16_ohm_m2": 17.0, "lowest_plasma_frequency_eV": 2.57, "highest_plasma_frequency_eV": 3.41, "resistivity_times_mean_free_path_along_best_axis_1e-16_ohm_m2": 14.0, "resistivity_times_mean_free_path_along_worst_axis_1e-16_ohm_m2": 21.7, "spin_polarisation_of_current_percent": 32}, "structure": {"cell": {"a": 5.491, "b": 6.702, "c": 4.322}, "sites": [["Fe", "4c", 0.0195, 0.25, 0.1087], ["Fe", "8d", 0.176, 0.0552, 0.6459], ["B", "4c", 0.386, 0.25, 0.9209]], "relaxed_in": "r²SCAN", "starting_structure": "a calculated one from the Materials Project"}, "ground_state": {"method": "r²SCAN", "program": "dft", "energy_above_hull_meV_per_atom": 21, "magnetic_order": "ferromagnetic"}, "notes_on_the_results": {"notes": ["The plasma frequency is 3.41 eV along c, 3.01 along b and 2.57 along a, with a root mean square of 3.02.", "The resistivity times λ is 14.0 × 10⁻¹⁶ Ω m² along c, 17.0 along b and 21.7 along a, with a harmonic mean of 17.0.", "The mean plasma frequency is 2.45 eV for the majority spin and 1.76 eV for the minority spin, which add in squares. In these sums the two spins have 0.17 and 0.26 states per eV and atom, with root-mean-square velocities of 3.63 and 2.13 × 10⁵ m/s. With one relaxation time, the current's spin polarisation is 32%, in favour of the majority spin.", "A check of the slopes at some points suggests that the interpolation makes the plasma frequency about 6% too low."]}, "run_times": {"this_property": ["r²SCAN single point with band energies, 15 runs (16 atoms, 560 k-points, spin-polarised): from 77 s (bands at 296 k-points) to 2.2 min (bands at 282 k-points) on 16 vCPUs, summing to 27 min.", "BoltzTraP2, band interpolation and Boltzmann transport, 4 runs (16 atoms, 18 bands): from 7 s (96 irreducible k-points) to 20 s (1,480 irreducible k-points) on 4 vCPUs (Intel Xeon), summing to 46 s.", "Together these used 7.1 vCPU-hours."]}}